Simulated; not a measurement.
{"material": "amorphous SiO₂/largely crystalline HfO₂ with an oxide layer of 75% La and 25% Tl", "family": "dipole layers between amorphous silica and largely crystalline hafnia", "design": {"dopant": "Tl", "codopant": "La", "share": 75}, "added_cations_1e14_per_cm2": {"La": 5.44, "Tl": 1.81}, "method": "Learned potentials made this structure. NEP89 quenched the two films, and PET-MAD relaxed them, and then, with every mass set to 25 u, melted the middle of the stack at 5000 K, held it at 3200 K for 4.5 ps, cooled it to 1400 K in 9 ps and then to 100 K, and relaxed it. r²SCAN at 500 eV (PAW, Γ point, dipole correction) then relaxed it for up to 12 steps, towards 0.12 eV/Å. Atoms tagged 0 stayed where the potentials put them, and those tagged 2 moved as one body. The undoped stacks' and crystalline oxides' values were calculated beforehand in the DFT code, with the same PAW files. A threshold shift is the vacuum step of a blank, which is the same stack with a layer of HfO₂, less this stack's.", "check_against_measurements": "This method missed its check: for six elements, differences between mean shifts were 0.32 V off, where 0.25 was allowed and predicting no change gives 0.44. That supports a large change's direction, and not its size. The other quantities are unchecked. No measured shift was compared for Tl.", "limits": "There is no silicon channel, gate metal or fixed charge, and the layer was put at the interface by hand. The potentials have no explicit long-range electrostatics. PET-MAD's energies favour large dipoles more than r²SCAN's do, so it probably exaggerates differences between layers. The slab's free faces can set its gap. The melt's height is fixed by an assumed volume for each oxide, which the added thickness mostly repeats.", "note": "This is one small glass. Its step scatters from glass to glass by 0.6 to 1.2 V, depending on the layer, so only the mean of many is a prediction. A state's shares are as the DFT code divides it among the atoms, and another division would give other shares.", "zero_of_the_shifts": "The blank only adds HfO₂ to HfO₂, which should shift nothing, yet its vacuum step lies 0.26 ± 0.05 V from that of the stack with no layer, for an unknown cause. So the zero of these shifts is unsure by about that much, and those from the blank were mostly more negative than the measured ones.", "threshold_shift_of_all_cells_V": {"mean": -0.825, "standard_error": 0.069, "cells": 127, "mean_from_the_stack_with_no_layer": -0.556}, "r2SCAN": {"vacuum_step_hafnia_less_silica_eV": 0.065, "slab_gap_eV": 3.655, "highest_filled_state_shares": {"Si": 0.01, "O": 0.65, "Hf": 0.02, "Tl": 0.3, "La": 0.02}, "lowest_empty_state_shares": {"Si": 0.01, "O": 0.41, "Hf": 0.26, "Tl": 0.23, "La": 0.09}, "threshold_shift_V": -0.461, "largest_force_left_eV_per_angstrom": 0.112, "dopants": {"La": {"effective_coordination_number": 5.75, "oxygen_bond_angstrom": 2.426, "share_of_its_oxygens_on_Si": 0.6, "share_of_its_oxygens_on_Hf": 0.48}, "Tl": {"effective_coordination_number": 2.68, "oxygen_bond_angstrom": 2.471, "share_of_its_oxygens_on_Si": 0.57, "share_of_its_oxygens_on_Hf": 0.57}}, "Si_O_Si_bridges": 41, "oxygens_on_one_Si": 14, "O_O_bonds": 0}, "structure_from_the_learned_potentials": {"cell_angstrom": [10.5, 10.5, 30.0], "elements": "Si O O Si Si Si Si O O Si Si O Si O O O O O O Si O O Si O O O O Si O Si O Si O O O O O O Si O O O Si O Si O Si Si O Si O Si Si O O Si O O O O O O O Si O Si O O O O O O O O O O Hf O O O O O O Hf Hf O Hf Hf Hf Hf O Hf O O Hf Hf Hf O O O O O O Hf Hf O O O O O O O Hf O O Hf O O O O O Hf O Hf O O O O O O O Hf O Hf O Hf Hf O O O Hf O Hf Hf O O O Tl O O La La La O La Tl O La La O O O", "tags": "111001111100101010001101100110101000101010111000011100101001101101110101111211211211111112111211211121221121112122111221211122121221121121112211111111111111111111", "positions_angstrom": [[7.036, 9.832, 12.173], [4.755, 5.171, 10.13], [4.4, 7.675, 10.789], [3.596, 3.694, 6.458], [5.059, 10.08, 8.278], [6.706, 6.635, 14.952], [3.748, 6.213, 10.85], [7.972, 0.115, 11.075], [3.333, 9.307, 15.307], [2.433, 8.849, 13.977], [6.963, 6.134, 8.045], [6.933, 4.547, 8.336], [9.351, 9.806, 10.643], [4.485, 0.013, 5.068], [5.424, 10.004, 12.039], [4.47, 0.942, 7.582], [2.023, 3.543, 13.059], [0.477, 1.61, 7.725], [4.698, 9.013, 7.13], [1.615, 8.083, 6.917], [3.803, 5.335, 15.046], [10.36, 5.92, 9.144], [4.222, 6.594, 6.411], [0.453, 4.591, 11.233], [7.535, 10.332, 13.608], [10.227, 4.294, 7.067], [6.672, 10.283, 8.444], [4.221, 9.22, 11.246], [4.598, 3.613, 13.06], [5.058, 1.201, 6.065], [8.756, 6.335, 11.565], [3.952, 9.093, 5.666], [10.165, 0.175, 9.587], [4.401, 7.62, 5.13], [2.312, 8.982, 5.708], [0.42, 6.954, 6.844], [9.868, 2.883, 12.817], [8.428, 6.353, 7.343], [4.438, 3.657, 9.57], [5.656, 6.439, 7.153], [10.098, 9.484, 12.035], [4.059, 3.789, 8.006], [3.321, 2.832, 12.294], [3.356, 3.124, 10.692], [7.234, 3.262, 9.281], [4.502, 2.638, 5.614], [7.608, 0.792, 7.546], [0.862, 3.185, 7.542], [8.03, 2.126, 8.417], [7.97, 7.395, 10.643], [1.167, 9.834, 14.33], [1.045, 5.092, 9.852], [9.959, 5.845, 7.583], [2.048, 3.235, 6.442], [8.978, 8.418, 9.896], [10.395, 0.1, 7.979], [6.959, 6.896, 9.488], [1.39, 3.783, 8.969], [3.802, 5.15, 5.81], [4.279, 9.905, 9.733], [3.294, 1.302, 12.647], [8.996, 0.065, 7.116], [8.203, 6.374, 14.46], [4.441, 5.175, 13.592], [0.916, 9.347, 7.718], [0.513, 4.002, 12.698], [5.738, 2.71, 9.696], [3.076, 9.09, 12.459], [6.688, 1.162, 6.23], [2.298, 6.08, 10.142], [2.917, 7.122, 7.326], [7.971, 3.664, 10.628], [6.933, 8.436, 20.75], [2.926, 0.334, 18.005], [1.506, 0.687, 20.787], [6.904, 0.169, 24.932], [5.038, 8.699, 20.101], [6.377, 4.501, 19.219], [8.834, 5.946, 23.292], [6.403, 1.767, 20.043], [3.957, 2.786, 18.032], [10.098, 3.905, 22.551], [8.764, 3.774, 17.64], [9.598, 8.187, 17.247], [2.533, 3.972, 18.658], [2.707, 5.852, 17.772], [1.428, 9.904, 19.292], [7.11, 6.221, 19.856], [0.242, 2.243, 21.493], [5.432, 5.746, 23.802], [8.083, 1.383, 18.078], [5.75, 2.163, 22.038], [0.813, 3.821, 17.455], [3.745, 9.337, 23.76], [9.92, 5.287, 18.386], [10.425, 5.849, 21.9], [7.771, 7.524, 22.586], [1.283, 8.29, 20.51], [8.714, 1.545, 15.507], [5.529, 7.116, 18.916], [6.817, 4.747, 24.776], [9.087, 1.93, 20.385], [0.537, 7.447, 23.056], [5.664, 9.788, 23.742], [2.552, 6.816, 19.823], [9.24, 7.356, 21.177], [7.578, 2.612, 22.843], [6.464, 6.044, 21.886], [0.899, 1.667, 15.593], [3.794, 7.554, 21.388], [2.156, 2.409, 22.677], [3.517, 5.024, 20.082], [2.909, 0.481, 22.505], [6.23, 7.816, 23.912], [9.763, 9.814, 20.034], [7.916, 0.005, 19.588], [0.384, 0.714, 17.931], [6.55, 0.201, 22.125], [4.79, 4.033, 22.779], [8.81, 4.782, 20.14], [3.678, 6.477, 24.304], [3.041, 3.939, 21.784], [0.756, 5.821, 19.782], [1.737, 0.019, 16.355], [8.713, 9.203, 23.203], [10.057, 0.737, 22.647], [9.181, 8.926, 15.487], [9.069, 2.333, 24.882], [10.398, 6.377, 16.701], [2.005, 5.572, 22.27], [4.625, 1.223, 23.329], [9.894, 2.134, 17.002], [6.157, 8.143, 15.199], [8.346, 0.862, 23.763], [3.952, 10.331, 20.798], [10.354, 9.167, 21.956], [8.471, 3.988, 23.977], [1.512, 3.312, 20.256], [5.726, 10.152, 18.773], [8.546, 6.774, 18.425], [2.628, 7.604, 23.06], [1.623, 9.536, 22.808], [7.816, 3.124, 19.34], [4.431, 1.195, 19.211], [0.978, 8.892, 17.378], [0.019, 5.16, 13.715], [6.235, 5.904, 16.314], [4.725, 0.884, 14.28], [1.809, 7.368, 14.186], [7.23, 8.245, 11.848], [7.23, 10.28, 16.028], [9.919, 7.596, 13.542], [9.924, 0.784, 13.685], [5.954, 5.782, 13.655], [4.399, 7.356, 16.858], [6.033, 3.59, 16.563], [3.57, 5.883, 12.43], [1.55, 5.258, 15.525], [7.997, 4.504, 12.625], [4.096, 2.392, 20.817], [3.279, 8.407, 18.835], [8.105, 9.329, 17.958]]}, "structure_after_r2SCAN": {"cell_angstrom": [10.5, 10.5, 30.0], "elements": "Si O O Si Si Si Si O O Si Si O Si O O O O O O Si O O Si O O O O Si O Si O Si O O O O O O Si O O O Si O Si O Si Si O Si O Si Si O O Si O O O O O O O Si O Si O O O O O O O O O O Hf O O O O O O Hf Hf O Hf Hf Hf Hf O Hf O O Hf Hf Hf O O O O O O Hf Hf O O O O O O O Hf O O Hf O O O O O Hf O Hf O O O O O O O Hf O Hf O Hf Hf O O O Hf O Hf Hf O O O Tl O O La La La O La Tl O La La O O O", "tags": "111001111100101010001101100110101000101010111000011100101001101101110101111211211211111112111211211121221121112122111221211122121221121121112211111111111111111111", "positions_angstrom": [[7.128, 9.723, 12.162], [4.832, 5.104, 10.084], [4.528, 7.626, 10.678], [3.596, 3.694, 6.458], [5.059, 10.08, 8.278], [6.869, 6.446, 14.869], [3.85, 6.18, 10.773], [8.043, 0.0, 11.05], [3.488, 8.97, 15.185], [2.552, 8.58, 13.874], [6.963, 6.134, 8.045], [6.933, 4.547, 8.336], [9.407, 9.69, 10.608], [4.485, 0.013, 5.068], [5.521, 9.899, 11.99], [4.47, 0.942, 7.582], [2.16, 3.419, 13.027], [0.477, 1.61, 7.725], [4.698, 9.013, 7.13], [1.615, 8.083, 6.917], [3.961, 5.248, 14.933], [10.401, 5.919, 9.137], [4.222, 6.594, 6.411], [0.638, 4.695, 11.275], [7.622, 10.26, 13.58], [10.227, 4.294, 7.067], [6.672, 10.283, 8.444], [4.306, 9.145, 11.194], [4.734, 3.514, 12.959], [5.058, 1.201, 6.065], [8.794, 6.188, 11.528], [3.952, 9.093, 5.666], [10.189, 0.124, 9.581], [4.401, 7.62, 5.13], [2.312, 8.982, 5.708], [0.42, 6.954, 6.844], [10.086, 2.651, 12.543], [8.428, 6.353, 7.343], [4.468, 3.604, 9.548], [5.656, 6.439, 7.153], [10.194, 9.329, 11.967], [4.059, 3.789, 8.006], [3.451, 2.715, 12.24], [3.385, 3.058, 10.649], [7.234, 3.255, 9.268], [4.502, 2.638, 5.614], [7.608, 0.792, 7.546], [0.862, 3.185, 7.542], [8.03, 2.126, 8.417], [8.029, 7.285, 10.641], [1.303, 9.565, 14.257], [1.119, 5.121, 9.826], [9.959, 5.845, 7.583], [2.048, 3.235, 6.442], [9.026, 8.308, 9.862], [10.395, 0.1, 7.979], [6.97, 6.868, 9.494], [1.39, 3.783, 8.969], [3.802, 5.15, 5.81], [4.281, 9.893, 9.719], [3.447, 1.183, 12.57], [8.996, 0.065, 7.116], [8.367, 6.155, 14.411], [4.59, 5.077, 13.476], [0.916, 9.347, 7.718], [0.65, 3.847, 12.616], [5.757, 2.649, 9.647], [3.168, 8.944, 12.38], [6.688, 1.162, 6.23], [2.401, 6.093, 10.048], [2.917, 7.122, 7.326], [7.976, 3.613, 10.618], [7.183, 8.016, 20.633], [3.184, -0.044, 17.876], [1.77, 0.255, 20.68], [7.194, -0.25, 24.814], [5.305, 8.324, 19.978], [6.637, 4.108, 19.037], [9.124, 5.527, 23.174], [6.676, 1.374, 19.941], [4.198, 2.41, 17.905], [10.388, 3.486, 22.433], [9.007, 3.432, 17.553], [9.794, 7.85, 17.14], [2.776, 3.595, 18.537], [2.948, 5.502, 17.671], [1.721, 9.487, 19.174], [7.329, 5.833, 19.73], [0.532, 1.825, 21.383], [5.721, 5.327, 23.684], [8.362, 1.022, 17.991], [6.026, 1.764, 21.938], [1.047, 3.498, 17.349], [4.034, 8.918, 23.642], [10.148, 4.944, 18.302], [10.707, 5.433, 21.795], [8.06, 7.105, 22.468], [1.546, 7.874, 20.388], [8.952, 1.314, 15.434], [5.721, 6.714, 18.824], [7.106, 4.328, 24.658], [9.357, 1.528, 20.285], [0.826, 7.028, 22.938], [5.954, 9.369, 23.624], [2.827, 6.41, 19.708], [9.524, 6.945, 21.068], [7.868, 2.193, 22.724], [6.744, 5.621, 21.764], [1.141, 1.389, 15.507], [4.074, 7.155, 21.263], [2.446, 1.99, 22.559], [3.778, 4.607, 19.962], [3.198, 0.062, 22.386], [6.519, 7.397, 23.794], [10.023, 9.41, 19.926], [8.2, -0.363, 19.522], [0.649, 0.374, 17.834], [6.839, -0.218, 22.006], [5.08, 3.614, 22.66], [9.051, 4.407, 20.041], [3.967, 6.058, 24.186], [3.326, 3.525, 21.667], [1.033, 5.395, 19.678], [1.938, -0.294, 16.266], [9.002, 8.784, 23.085], [10.346, 0.318, 22.529], [9.36, 8.646, 15.405], [9.358, 1.914, 24.763], [10.611, 6.051, 16.625], [2.294, 5.153, 22.151], [4.914, 0.804, 23.21], [10.157, 1.818, 16.928], [6.348, 7.95, 15.138], [8.636, 0.442, 23.644], [4.212, 9.941, 20.657], [10.646, 8.754, 21.842], [8.76, 3.569, 23.859], [1.797, 2.877, 20.127], [5.964, 9.776, 18.627], [8.76, 6.415, 18.331], [2.917, 7.185, 22.942], [1.912, 9.117, 22.69], [8.082, 2.738, 19.251], [4.694, 0.822, 19.087], [1.179, 8.552, 17.263], [0.063, 4.852, 13.742], [6.405, 5.666, 16.202], [4.819, 0.694, 14.259], [1.901, 7.104, 14.012], [7.335, 8.136, 11.869], [7.447, 10.035, 16.011], [10.064, 7.377, 13.437], [10.13, 0.614, 13.606], [6.114, 5.659, 13.541], [4.566, 7.082, 16.753], [6.309, 3.368, 16.521], [3.715, 5.826, 12.347], [1.731, 4.954, 15.435], [8.139, 4.302, 12.658], [4.379, 1.983, 20.712], [3.507, 8.051, 18.744], [8.335, 8.98, 17.886]]}, "run_times": ["melt and quench of 2 cells with the learned potential PET-MAD, 64 runs (162 atoms): 4,202 to 8,250 s each on 4 vCPUs (AMD EPYC).", "r²SCAN relaxation, 127 runs (162 atoms): 141 to 1,299 s each on 16 vCPUs (AMD EPYC, Intel Xeon).", "HSE06 single point, 4 runs (162 atoms): 503 to 770 s each on 16 vCPUs (AMD EPYC, Intel Xeon)."]}